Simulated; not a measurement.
{"formula": "LiSr2SiO4F", "space_group": "P2_1/m", "property": "orbital make-up of the electronic states", "method": {"name": "r²SCAN, with Löwdin's projections of the states", "program": "our DFT code", "known_error": "In our tests on 61 crystals, our DFT code and VASP agreed within 0.05 eV on a centre and 1 point on a share nine times in ten, but another choice of orbitals often changes a share by 10 to 60% of itself, and typically moves a centre by 0.1 eV, or by 0.3 for an early metal's d and 0.7 for a metal's p."}, "notes": ["Our DFT code projects the states on free atoms' orbitals, made orthogonal by Löwdin's method, and our own script averages over energy, so counts and shares are approximate.", "A shell's centre is the mean energy of the middle 80% of its filled states, over all its element's atoms, and its marks are the means around their 10% and 90% points. Its count includes its share of the bonds, so a formally empty shell has one too.", "What a shell has below the lowest energy that is counted, as in the 2s bands of N, O and F, is left out, so its count can be short.", "Energies are from the valence-band top, and states are counted down to −12 eV. A shell may have gaps between its marks, so its centre is a mean and needn't be a level. Weight in a distant band can pull a mark far out, and the centre too.", "The shares of the highest filled and the lowest empty state are means over any states that are degenerate with them. Those within 0.3 eV can differ, since a flatter band nearby can outweigh that state.", "The empty d shell of Sr is projected on for the shares, and not for the counts.", "The d shell of Sr is wide enough to take in part of the neighbours' states, so its weight in the filled states can be too high.", "The remaining notes are on the crystal's structure and ground state.", "The gap in r²SCAN is typically 20 to 30% too narrow, by our tests."], "caution": "Some of these results are doubtful; see the notes after them.", "values": {"filled_shells": {"Si 3p": {"electrons_per_atom": 0.9, "centre_eV": -3.4, "lower_mark_eV": -4.0, "upper_mark_eV": -2.3}, "O 2p": {"electrons_per_atom": 5.3, "centre_eV": -1.87, "lower_mark_eV": -4.2, "upper_mark_eV": -0.4}, "F 2p": {"electrons_per_atom": 5.8, "centre_eV": -3.23, "lower_mark_eV": -4.0, "upper_mark_eV": -2.2}}, "shares_within_0.3_eV_of_the_valence_band_top_percent": {"O 2p": 95, "Sr 4d": 3, "F 2p": 1, "the rest": 1}, "shares_within_0.3_eV_of_the_conduction_band_bottom_percent": {"Sr 4d": 10, "O 2p": 3, "Si 3p": 1, "the rest": 86}, "shares_of_the_highest_filled_state_percent": {"O 2p": 97, "F 2p": 1, "Sr 4d": 1, "the rest": 1}, "shares_of_the_lowest_empty_state_percent": {"Sr 4d": 7, "Si 3p": 1, "O 2p": 1, "the rest": 91}}, "structure": {"cell": {"a": 6.547, "b": 5.402, "c": 6.936, "beta": 112.52}, "sites": [["Li", "2e", 0.148, 0.25, 0.8813], ["Sr", "2e", 0.1601, 0.25, 0.3732], ["Sr", "2e", 0.6355, 0.25, 0.8996], ["Si", "2e", 0.6546, 0.25, 0.3347], ["O", "2e", 0.4032, 0.25, 0.1563], ["O", "2e", 0.6601, 0.25, 0.5693], ["O", "4f", 0.2233, 0.5069, 0.7115], ["F", "2a", 0, 0, 0]], "relaxed_in": "r²SCAN", "starting_structure": "a calculated one from the Materials Project"}, "ground_state": {"method": "r²SCAN", "program": "our DFT code", "energy_above_hull_meV_per_atom": 5, "magnetic_order": "none"}, "notes_on_the_results": {"notes": ["The rest of the states lies in shells that aren't named, such as most elements' outer s, or in no orbital, as between the atoms. At the conduction-band bottom it is so large that the named shells are a poor description. Most metals' empty p shells aren't projected on, so their neighbours' counts and shares take in part of that weight."]}, "run_times": {"this_property": ["Our DFT code, r²SCAN single point with density of states, 2 runs (18 atoms, 80 k-points, 810-point k-mesh for the density of states): 25 to 44 s each on 16 vCPUs (AMD EPYC).", "Of these, the runs added for the analysis of the shells (methods run: r²SCAN) used 12 vCPU-minutes.", "Of these, the runs added for the analysis of the band edges (methods run: r²SCAN) used 6.7 vCPU-minutes.", "A calculation may also rest on runs that weren't added for it."]}}